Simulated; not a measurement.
{"formula": "BiVO3", "space_group": "P2_1/c", "property": "band gap", "method": {"name": "HSE06, without phonons or spin–orbit coupling, but for the values that name the coupling", "program": "dft", "known_error": "In our tests on seven magnetic oxides of Ti or V, HSE06's gap was 0.9 to 2.2 eV wider than the measured one."}, "notes": ["HSE06 can hold up moments and open a false gap in a compound that is really a metal, as many with one d electron or a mixed valence are.", "That is with the moments along c, and is only an estimate, since a magnet's band edges may be other states in the two methods.", "Coordinates of k are in the reciprocal axes of the conventional cell.", "The remaining notes are on the crystal's structure and ground state.", "r²SCAN+U can choose the wrong magnetic order, or give one to a crystal that really has none.", "With a U, an order of the d orbitals can distort a crystal far more than it really does."], "caution": "The crystal's structure or ground state is in some doubt; see the notes after the results.", "values": {"band_gap_eV": 2.49, "gap_type": "indirect", "valence_top_at": "zone-boundary point k = (0.5, 0.5, 0)", "conduction_bottom_at": "Γ", "least_direct_gap_eV": 2.75, "least_direct_gap_at": "Γ", "band_gap_with_spin_orbit_eV": 2.4, "sizes_of_the_largest_moments_within_atomic_spheres_μB": {"V": 1.54}}, "structure": {"cell": {"a": 5.436, "b": 5.613, "c": 9.547, "beta": 124.39}, "sites": [["Bi", "4e", 0.2383, 0.0453, 0.7451], ["V", "2a", 0, 0, 0], ["V", "2d", 0.5, 0, 0.5], ["O", "4e", 0.1417, 0.2005, 0.4566], ["O", "4e", 0.2569, 0.7025, 0.4539], ["O", "4e", 0.3513, 0.0267, 0.2553]], "relaxed_in": "r²SCAN+U (U = 1 eV on V)", "starting_structure": "a calculated one from the Materials Project"}, "ground_state": {"method": "r²SCAN+U", "program": "dft", "energy_above_hull_meV_per_atom": 57, "band_gap_eV": 1.07, "band_gap_with_spin_orbit_eV": 0.98, "magnetic_order": "antiferromagnetic"}, "notes_on_the_results": {"notes": ["The gap with spin–orbit coupling is HSE06's, less the 0.09 eV that the coupling takes from the gap in r²SCAN+U on this structure.", "The remaining notes are on the crystal's structure and ground state.", "The crystal's relaxation began in space group Pnma with 20 atoms in the primitive cell, and didn't keep that symmetry.", "Another structure of this formula, one built by analogy with a form of BiCrO₃, in space group C2/c, lies 9 meV per atom below the crystal."]}, "run_times": {"this_property": ["HSE06 single point with band energies (20 atoms, 36 k-points, bands at 3 k-points, spin-polarised): 9.3 min on 16 vCPUs (AMD EPYC)."]}}